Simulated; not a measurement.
{"formula": "FrFe2Cl6", "space_group": "C2", "property": "relaxed structure and formation energy", "method": {"name": "r²SCAN+U+rVV10 (U = 2.5 eV on Fe)", "program": "dft", "known_error": "On oxides and halides with a U in our tests, it missed measured formation enthalpies by 0.03 eV per atom and volumes by 2% on average."}, "notes": ["DFT took every step of the relaxation. No distortion of lower symmetry was looked for, except any that an order of spins or orbitals brings, so the crystal may be unstable against one.", "The values with spin–orbit coupling rest on a further run, with no atom moved and the spins started along c. All the others leave it out.", "The hull is built from a list of measured and predicted phases of these elements, in the same method. Most of those were relaxed by a learned potential and then loosely by DFT, which in a few left the potential's cell as it was.", "The energies of the metals with a U, and of O₂, F₂ and Cl₂, each have a shift that is fitted to measured formation enthalpies.", "A label such as Fr1 counts that element's sites, in the structure's order.", "The formation energy is relative to bcc Fr (a calculated form, as the solid has never been made), Fe's fitted energy and Cl₂'s fitted energy.", "Nearly all the compounds of Fr from which the hull is built are copies of like elements' compounds, so a missing competing phase is likelier than usual.", "Francium has no stable isotope, so this crystal is radioactive.", "In our tests on five chlorides and bromides, the gap in r²SCAN with a U was up to 1.5 eV too narrow.", "r²SCAN+U+rVV10 can choose the wrong magnetic order, or give one to a crystal that really has none.", "With a U, an order of the d orbitals can distort a crystal far more than it really does."], "caution": "Some of these results are doubtful; see the notes after them.", "values": {"formation_energy_eV_per_atom": -1.322, "energy_above_hull_meV_per_atom": 104, "band_gap_eV": 1.22, "gap_is_direct": false, "least_direct_gap_eV": 1.31, "density_g_per_cm3": 3.07, "volume_Å3_per_atom": 32.85, "magnetic_order": "antiferromagnetic", "kind_of_order_is_decided_in_this_method": true, "net_moment_μB_per_formula_unit": 0.0, "formation_energy_with_spin_orbit_eV_per_atom": -1.321, "band_gap_with_spin_orbit_eV": 1.21, "dimensions_of_bonding": 3, "is_polar": true, "nearest_neighbours_Å": {"Fe–Cl": 2.17, "Fr–Cl": 3.47}, "neighbours": {"Fr1 and Fr2": "8 Cl at 3.47 to 3.76 Å", "Fe1": "4 Cl at 2.17 to 2.25 Å [FeCl₄ tetrahedron, angles 105 to 112°]", "Fe2": "4 Cl at 2.20 to 2.44 Å [FeCl₄ tetrahedron, uneven bonds, angles 94 to 123°]", "Cl1 and Cl2": "1 Fe at 2.17 to 2.20 Å and 1 Fr at 3.47 to 3.60 Å", "Cl3 and Cl5": "2 Fe at 2.24 to 2.44 Å (105 to 113° apart)", "Cl4 and Cl6": "1 Fe at 2.20 to 2.24 Å and 3 Fr at 3.63 to 3.76 Å"}, "shortest_distances_of_other_pairs_Å": {"Fe–Fe": 3.73}, "lowest_mixture_of_other_formulas": [{"formula": "Fr3Fe2Cl9", "space_group": "P6_3/mmc", "share_of_atoms": 0.518, "formation_energy_eV_per_atom": -1.666, "structure_is_by_analogy": true}, {"formula": "FeCl2", "space_group": "C2/m", "share_of_atoms": 0.333, "formation_energy_eV_per_atom": -1.217, "structure_is_from": "the Materials Project"}, {"formula": "FeCl3", "space_group": "R-3", "share_of_atoms": 0.148, "formation_energy_eV_per_atom": -1.054, "structure_is_from": "the Materials Project"}], "energy_above_that_mixture_meV_per_atom": 104}, "structure": {"cell": {"a": 13.019, "b": 14.987, "c": 6.152, "beta": 99.89}, "sites": [["Fr", "2a", 0, 0, 0], ["Fr", "2b", 0, 0.286, 0.5], ["Fe", "4c", 0.1853, 0.5736, 0.3915], ["Fe", "4c", 0.1944, 0.7238, 0.8787], ["Cl", "4c", 0.112, 0.8392, 0.7094], ["Cl", "4c", 0.1211, 0.4554, 0.2157], ["Cl", "4c", 0.1266, 0.6999, 0.2178], ["Cl", "4c", 0.1315, 0.2146, 0.0413], ["Cl", "4c", 0.1313, 0.5807, 0.719], ["Cl", "4c", 0.1431, 0.0729, 0.549]], "relaxed_in": "r²SCAN+U+rVV10 (U = 2.5 eV on Fe)", "before_relaxation": {"source": "a guess, made by putting other elements into another crystal's structure, with its cell estimated from like compounds, by learned potentials and a fit to DFT's volumes", "space_group": "C2/c", "cell": {"a": 13.842, "b": 15.339, "c": 6.331, "beta": 96}, "sites": [["Fr", "4e", 0, 0.1368, 0.25], ["Fe", "8f", 0.2084, 0.4255, 0.2072], ["Cl", "8f", 0.1239, 0.3189, 0.0522], ["Cl", "8f", 0.1298, 0.0785, 0.7699], ["Cl", "8f", 0.1616, 0.4415, 0.5498]]}}, "notes_on_the_results": {"notes": ["The crystal's relaxation began in space group C2/c with 18 atoms in the primitive cell, and didn't keep that symmetry.", "Through its 4 Cl, each Fe shares corners with 2 Fe (Fe–Cl–Fe 105 to 113°). That count leaves out Fr.", "No other structure of this formula was found to lie lower.", "Occupations of the d shells' natural orbitals, out of 1 for each spin, with U = 2.5 eV on Fe: Fe1, majority 1.00 × 4, 0.99 and minority 0.25, 0.24 × 2, 0.13 × 2; Fe2, majority 1.00 × 2, 0.99 × 3 and minority 0.99, 0.12, 0.11, 0.06, 0.05.", "The electrons with a U may settle in several states, and this is the lowest that a search found in this cell. The orbitals with a U have less symmetry than the starting structure, and the atoms were free to follow.", "The band gap is indirect, from the zone-boundary point k = (0, 1, 0) to the zone-boundary point k = (0, 0, 0.5). The least direct gap lies at the zone-boundary point k = (0, 1, 0). Here k is in the reciprocal axes of the conventional cell."]}, "run_times": {"relaxation_and_ground_state": ["r²SCAN+U+rVV10 single point, 32 runs (spin-polarised): from 33 s (18 atoms, 12 k-points, light settings) to 3.1 min (36 atoms, 6 k-points, light settings) on 16 vCPUs, summing to 51 min.", "r²SCAN+U+rVV10 single point, 3 runs (18 atoms, 12 k-points, light settings): from 2.2 min (spin-polarised) to 3.4 min on 4 vCPUs (Intel Xeon), summing to 8.1 min.", "r²SCAN+U+rVV10 search for the lowest filling of the orbitals, 3 runs (18 atoms, 5 k-points, spin-polarised, light settings): 3.2 to 26 min each on 4 vCPUs (Intel Xeon), summing to 41 min.", "r²SCAN+U+rVV10 relaxation, 7 runs (18 atoms, spin-polarised): from 2.8 min (16 k-points, 2 steps) to 50 min (30 k-points, 22 steps) on 16 vCPUs (Intel Xeon), summing to 94 min.", "r²SCAN+U+rVV10 single point with band energies, 3 runs (18 atoms, spin-polarised): from 62 s (12 k-points, bands at 14 k-points) to 8.0 min (72 k-points, bands at 107 k-points) on 16 vCPUs (Intel Xeon), summing to 13 min.", "r²SCAN+U+rVV10+SOC single point with band energies (18 atoms, 12 k-points, bands at 14 k-points): 6.4 min on 16 vCPUs (Intel Xeon).", "Together these used 47 vCPU-hours."]}}